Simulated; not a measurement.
{"formula": "Sr3RhSb2", "space_group": "Pnma", "property": "relaxed structure and formation energy", "method": {"name": "r²SCAN+rVV10", "program": "dft"}, "notes": ["A learned potential took the relaxation's first steps, and DFT finished it. No distortion of lower symmetry was looked for, except any that an order of spins or orbitals brings, so the crystal may be unstable against one.", "The values with spin–orbit coupling rest on a further run, with no atom moved. All the others leave it out.", "The hull is built from a list of measured and predicted phases of these elements, in the same method. Most of those were relaxed by a learned potential and then loosely by DFT, which in a few left the potential's cell as it was.", "In our tests the cohesive energies of 22 transition metals missed by 0.4 eV per atom on average, and a compound carries its elements' errors in proportion.", "The states at the Fermi level are averaged over about 0.1 eV.", "A label such as Sr1 counts that element's sites, in the structure's order.", "The formation energy is relative to fcc Sr (ferromagnetic in r²SCAN+rVV10, unlike the real metal; the moments lower that metal by about 8 meV per Sr atom), fcc Rh and rhombohedral Sb.", "Our list of phases has no other structure of this formula, so none was compared."], "structure": {"cell": {"a": 12.836, "b": 4.524, "c": 12.882}, "sites": [["Sr", "4c", 0.0571, 0.25, 0.1237], ["Sr", "4c", 0.2224, 0.25, 0.7936], ["Sr", "4c", 0.3859, 0.25, 0.048], ["Rh", "4c", 0.1272, 0.25, 0.364], ["Sb", "4c", 0.3002, 0.25, 0.4859], ["Sb", "4c", 0.4801, 0.25, 0.8093]], "relaxed_in": "r²SCAN+rVV10", "before_relaxation": {"source": "a calculated one from the Alexandria database", "space_group": "Pnma", "cell": {"a": 12.939, "b": 4.563, "c": 13.044}, "sites": [["Sr", "4c", 0.0578, 0.25, 0.1239], ["Sr", "4c", 0.2212, 0.25, 0.7952], ["Sr", "4c", 0.3863, 0.25, 0.0475], ["Rh", "4c", 0.1272, 0.25, 0.364], ["Sb", "4c", 0.3, 0.25, 0.4857], ["Sb", "4c", 0.4796, 0.25, 0.8088]]}}, "values": {"formation_energy_eV_per_atom": -1.004, "energy_above_hull_meV_per_atom": 54, "cohesive_energy_eV_per_atom": 3.88, "band_gap_eV": 0.0, "states_at_fermi_level_per_eV_per_atom": 0.4, "unenhanced_sommerfeld_coefficient_mJ_per_K2_per_mol_of_atoms": 0.94, "density_g_per_cm3": 5.41, "volume_Å3_per_atom": 31.17, "magnetic_order": "none", "formation_energy_with_spin_orbit_eV_per_atom": -1.003, "band_gap_with_spin_orbit_eV": 0.0, "states_at_fermi_level_with_spin_orbit_per_eV_per_atom": 0.4, "dimensions_of_bonding": 3, "is_polar": false, "nearest_neighbours_Å": {"Rh–Sb": 2.72, "Sr–Rh": 3.11}, "neighbours": {"Sr1": "1 Rh at 3.22 Å, 5 Sb (2 at 3.33, 2 at 3.41 and 1 at 3.59 Å) and 7 Sr at 4.17 to 4.37 Å", "Sr2": "2 Rh at 3.11 Å, 4 Sb (1 at 3.31, 2 at 3.37 and 1 at 3.38 Å) and 5 Sr (1 at 3.89, 2 at 4.13 and 2 at 4.23 Å) [1 more Sb at 4.09 Å]", "Sr3": "3 Rh (2 at 3.28 and 1 at 3.30 Å), 5 Sb (1 at 3.30, 2 at 3.38 and 2 at 3.39 Å) and 5 Sr (1 at 3.89, 2 at 3.90 and 2 at 4.13 Å)", "Rh": "3 Sb (1 at 2.72 and 2 at 2.74 Å) and 6 Sr at 3.11 to 3.30 Å", "Sb1": "1 Rh at 2.72 Å and 7 Sr at 3.37 to 3.59 Å [1 more Sr at 4.09 Å]", "Sb2": "2 Rh at 2.74 Å (111° apart) and 7 Sr at 3.30 to 3.38 Å"}, "lowest_mixture_of_other_formulas": [{"formula": "Sr3Rh2Sb2", "space_group": "Pbcm", "share_of_atoms": 0.583, "formation_energy_eV_per_atom": -0.915, "structure_is_from": "Alexandria"}, {"formula": "Sr3Sb2", "space_group": "Pnma", "share_of_atoms": 0.417, "formation_energy_eV_per_atom": -1.257, "structure_is_by_analogy": true}], "energy_above_that_mixture_meV_per_atom": 54}, "notes_on_the_results": {"notes": ["The relaxed crystal is itself among the listed phases, one from Alexandria.", "No lower state came from starting with parallel or opposed spins."], "on_the_method": {"known_error": "On compounds with a large volume per atom in our tests, it missed measured formation enthalpies by 0.06 eV per atom and volumes by 1.7% on average. Its competing phases and elements may have used any of our builds. Put on one zero, their energies agreed within 0.13 meV per atom in nine of ten, but about one magnetic run in fifty ended in another state."}}, "run_times": {"relaxation_and_ground_state": ["The learned potential PET-MAD, first guess at the structure, which DFT may not use (24 atoms): 11 s on 4 vCPUs (Intel Xeon).", "r²SCAN+rVV10 single point, 9 runs (24 atoms): from 23 s (48 k-points, light settings) to 2.9 min (40 k-points, spin-polarised, light settings) on 4 vCPUs, summing to 12 min.", "r²SCAN+rVV10 single point, 2 runs (48 atoms, 24 k-points, spin-polarised, light settings): 32 to 36 s each on 16 vCPUs (AMD EPYC).", "r²SCAN+rVV10 relaxation (24 atoms, 48 k-points, 5 steps): 90 s on 4 vCPUs (Intel Xeon 6975P-C).", "r²SCAN+rVV10 single point with band energies (24 atoms, 81 k-points, bands at 81 k-points): 32 s on 16 vCPUs (AMD EPYC).", "r²SCAN+rVV10 single point with density of states (24 atoms, 32 k-points, 256-point k-mesh for the density of states): 33 s on 16 vCPUs (AMD EPYC).", "r²SCAN+rVV10+SOC single point with density of states (24 atoms, 32 k-points, 256-point k-mesh for the density of states): 79 s on 16 vCPUs (AMD EPYC).", "Together these used 1.9 vCPU-hours."]}}